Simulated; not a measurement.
{"formula": "UAl", "space_group": "Pmma", "property": "magnetic ground state among collinear orders", "method": {"name": "r²SCAN", "program": "dft", "known_error": "On compounds of Ce, Yb and the actinides in our tests, it told rightly whether a magnet has a net moment or is an antiferromagnet in 29 of 41, and gave moments to 30 of 43 that have no magnetic order. Its competing phases and elements may have used any of our builds. Put on one zero, their energies agreed within 0.13 meV per atom in nine of ten, but about one magnetic run in fifty ended in another state."}, "notes": ["The moments are spins alone, and a site's is that within a sphere whose radius is about 0.4 of its atom's shortest bond.", "The values with spin–orbit coupling rest on a further run, with no atom moved and the spins started along c. All the others leave it out. A small change in an actinide's spin doesn't show that the coupling matters little.", "A partly filled 5f shell has several states in r²SCAN, and a calculation can end in one that is up to 0.1 eV per atom above the lowest, with another gap and another ranking of the magnetic orders. In our tests, r²SCAN's volumes for metals with moments on uranium ran from 4% too small to 7% too large.", "The moments on uranium are the spins alone, without the orbital moment, which opposes the spin and is usually as large or larger. The real moments on uranium, and their order, may be quite different, and in many such metals they vanish.", "The fillings of the 5f orbitals in these states weren't compared, so some of the difference between them may not be a coupling of the spins.", "DFT can miss strong correlation in the 5f bands of uranium, so the real states at the Fermi level may be quite different."], "caution": "Some of these results are doubtful; see the notes after them.", "structure": {"cell": {"a": 4.69, "b": 2.804, "c": 5.604}, "sites": [["U", "2e", 0.25, 0, 0.1077], ["Al", "2f", 0.25, 0.5, 0.6178]], "relaxed_in": "r²SCAN", "starting_structure": "a calculated one from the Alexandria database"}, "values": {"magnetic_order": "antiferromagnetic", "kind_of_order_is_decided_in_this_method": true, "net_moment_μB_per_formula_unit": 0.0, "site_moments_μB": {"U": [0.9, -0.9]}, "with_spin_orbit": {"sizes_of_spin_moments_μB": {"U": 0.69}}, "without_it_on_the_same_k_points": {"sizes_of_spin_moments_μB": {"U": 0.9}}, "list_of_orders": [{"order": "the ground state's order (spins opposed in all of the U–U pairs at 2.62 Å, all at 4.92 Å and none at 5.55 Å)", "energy_meV_per_magnetic_atom": -18.4}, {"order": "spins opposed in all of the U–U pairs at 2.62 Å, none at 4.92 Å and all at 5.55 Å", "energy_meV_per_magnetic_atom": -10.0}, {"order": "spins opposed in half of the U–U pairs at 2.62 Å, half at 4.92 Å and all at 5.55 Å (0.5 μB on U)", "energy_meV_per_magnetic_atom": -9.1}, {"order": "spins opposed in half of the U–U pairs at 2.62 Å, half at 4.92 Å and none at 5.55 Å (0.6 μB on U)", "energy_meV_per_magnetic_atom": -8.7}, {"order": "no moments", "energy_meV_per_magnetic_atom": 0}]}, "ground_state": {"method": "r²SCAN", "program": "dft", "energy_above_hull_meV_per_atom": 7}, "notes_on_the_results": {"notes": ["By their coarse meshes of k-points, the list's energies can be several meV off.", "Spins are opposed in all of the U–U pairs at 2.64 Å and in none at 2.80 Å. The spins form alternating (100) layers, 2.3 Å apart. Only some starts reach its moments, and DFT often gives such a metal moments that the real one lacks, so this one's may not be real.", "This is the lowest state found from 15 collinear starts. The list's distances and energies, per U, are from rougher runs with fewer k-points, on the structure relaxed from parallel spins. With the two compared states relaxed and with the full k-points, this state lies 24 meV per U below the state without moments. The list leaves out further states, from −3.8 up."]}}